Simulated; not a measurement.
{"formula": "MnAsSe", "space_group": "Pmn2_1", "property": "electric field gradients and quadrupole couplings", "method": {"name": "r²SCAN", "program": "dft", "known_error": "In our tests on 74 crystals, none a known magnet or with a U, 83 quadrupole couplings lay typically 10% from the measured ones, but small ones can be far off, and in four salts with nearly degenerate d orbitals Fe's Mössbauer splittings were mostly 1.6 to 3 times too large."}, "notes": ["The gradients are for atoms at rest. Vzz is the tensor's principal value of largest size. A coupling is the size of eQVzz/h, for the isotope's tabulated quadrupole moment Q (Stone, IAEA, INDC(NDS)-0833, 2021).", "The gradients are those of the magnetic state, whose order, uneven filling of the orbitals or slight distortion can give a site a gradient or an asymmetry that the structure's symmetry forbids. Where it makes a site's atoms differ, the largest is given. An NQR line leaves out the hyperfine field of that order, which would split it.", "The remaining notes are on the crystal's structure and ground state.", "r²SCAN can give a metal moments that are too large, or that the real one lacks, and can choose the wrong order.", "r²SCAN's large moments on Mn made several metals' volumes over 5% too large in our tests."], "caution": "Some of these results are doubtful; see the notes after them.", "values": {"sites": {"Mn": {"Vzz_1e21_V_per_m2": null}, "As": {"Vzz_1e21_V_per_m2": 27.3, "asymmetry": 0.01, "Vzz_axis": "towards a neighbouring Se", "isotope": "75As", "quadrupole_coupling_size_MHz": 205, "highest_NQR_line_MHz": 103}, "Se": {"Vzz_1e21_V_per_m2": 27.0, "asymmetry": 0.25}}}, "structure": {"cell": {"a": 3.822, "b": 5.132, "c": 6.274}, "sites": [["Mn", "2a", 0, 0.2527, 0], ["As", "2a", 0, 0.4442, 0.3793], ["Se", "2a", 0, 0.0663, 0.614]], "relaxed_in": "r²SCAN", "starting_structure": "a calculated one from the Alexandria database"}, "ground_state": {"method": "r²SCAN", "program": "dft", "energy_above_hull_meV_per_atom": 168, "magnetic_order": "antiferromagnetic"}, "notes_on_the_results": {"notes": ["In 10²¹ V/m², Vzz comes out as +0.1 (asymmetry 0.58) at Mn. That isn't given as a value, since it changes much with the k-points.", "Among the atoms of As, Vzz lies along 2 different directions.", "By Löwdin's projections, As's p orbital along the axis of Vzz holds 0.88 electrons, and the two across it 1.36 each on average. These counts move charge from anions to cations, so they compare only between sites with like neighbours, and to about 0.03 electron. In our tests such counts followed large changes of a gradient, but not always those of about 10%.", "At Se, a coarser mesh of k-points may change the gradient by up to a quarter, or by 0.04 × 10²¹ V/m² where it is small.", "The remaining notes are on the crystal's structure and ground state.", "The crystal's relaxation moved far from the starting structure."]}, "run_times": {"this_property": ["r²SCAN single point with electric field gradients, 2 runs (12 atoms, spin-polarised): 70 s (352 k-points) and 2.6 min (780 k-points) on 16 vCPUs (AMD EPYC).", "r²SCAN single point (12 atoms, 352 k-points, spin-polarised): 80 s on 16 vCPUs (AMD EPYC).", "Together these used 82 vCPU-minutes."]}}